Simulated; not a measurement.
{"title": "SiH₄(g) + H* → SiH₃* + H₂(g), at a surface Si atom at a step's edge on H-covered Si(001)-2×1 with unrebonded SB steps", "sort": "exchange with a surface group", "process": "epitaxy on Si from the vapour, or its doping, pretreatment or contamination", "equation": "SiH₄(g) + H* → SiH₃* + H₂(g)", "surface": "H-covered Si(001)-2×1 with unrebonded SB steps: a strip of the top layer, three dimers long, that repeats every eight surface spacings. The steps cross its dimer rows, and each atom of their edges keeps a dangling bond. Each dangling bond bears H. The site is a surface Si atom at a step's edge. In the equation, * marks a group on the surface.", "molecules": ["silane"], "series": [{"series": "exchange with a surface group, as the face changes (reaction: SiH₄(g) + H* → SiH₃* + H₂(g); crystal: Si; cover of the other sites: H)", "what_changes": "the face", "here": "(001)-2×1 with unrebonded SB steps, at a surface Si atom at a step's edge"}, {"series": "exchange with a surface group, as the reaction changes (crystal: Si; face: (001)-2×1 with unrebonded SB steps; cover of the other sites: H; at a surface Si atom at a step's edge)", "what_changes": "the reaction", "here": "SiH₄(g) + H* → SiH₃* + H₂(g)"}], "method": {"slab": "The slab has 7 atomic layers, and was built at the bulk's r²SCAN+rVV10 lattice constants. Its lowest two layers are held, as is the underside's ending of H. The top's reconstruction and cover were chosen, and weren't tested against others. For this record DFT relaxed all but the 128 held atoms of the slab's 304 (Si₂₀₄H₁₀₀), in a periodic cell of 15.37 by 30.75 Å at 90° (4.73 nm²) that is 27.5 Å high.", "dft": "Plane-wave PAW DFT in our DFT code, with a cutoff of 510 eV (around which the plane waves fade out), the single k-point (0.25, 0.25), Gaussian smearing of 0.02 eV and a dipole correction. Each gas is one molecule in a box, at the same cutoff. Structures were converged on r²SCAN+rVV10's own forces, to 0.03 eV/Å unless a doubt says otherwise, by our optimiser, in which a learned potential only chooses the next point. Each energy is then a single point with a search for lower electronic states, magnetic ones included. The values in HSE06-D3(BJ), rev-vdW-DF2, RPBE and ωB97M-V are such single points on r²SCAN+rVV10's structures, and not those methods' own minima or saddles. RPBE has no dispersion term, so can put a state that dispersion binds, as it does a large adsorbed molecule, far too high.", "search": "Paths were searched with the potential PET-MAD (PET-MAD-S 1.6, learned from r²SCAN without spin), with D3(BJ) added. From 2 choices of reacting atoms it relaxed 112 poses with the bonds half made, tried to climb from 20 of them to saddles, and drove the bonds from 10 other starts, and found 12 paths, repeats included. The choices were of these sorts: the two bonds swap partners; the molecule's Si atom gives one of its own H atoms to the leaving group, and takes the surface's. 6 of the lowest paths were then tried in DFT. The record gives one that runs downhill from the gas if there is one, and otherwise the lowest, preferring those without side reactions. Each saddle has a negative curvature in DFT, and was followed down on both sides. A lower path, or another reaction altogether, may exist. Any barrier between the gas and the path's start wasn't searched for in DFT.", "clusters": "A value “on a cluster” is the slab's in ωB97M-V, plus the named method's less ωB97M-V's on H14Si5, which is cut from each structure around the reacting atoms, with H on its 8 cut bonds. A gas is its own cluster. Those runs are our DFT code's, all-electron and scalar-relativistic, with the functionals in x2c-TZVPPall with added diffuse functions, and with no counterpoise correction. CCSD(T) is on restricted Hartree–Fock orbitals, with a frozen core and frozen natural orbitals, in x2c-TZVPPall, and MP2 adds the step to x2c-QZVPPall with diffuse functions, without extrapolating. Whatever the cluster leaves out, such as most of a molecule's binding by dispersion, stays the hybrid's. As a test of the cut, the change from r²SCAN+rVV10 to ωB97M-V in the barrier differs by 0.01 eV between cluster and slab, or 0% of that value.", "zero_point_terms": "They are harmonic, from the vibrations of 11 atoms at and around the reacting bonds, with all the others held. Each is for r²SCAN+rVV10's own states, and needn't suit a method whose value is between others.", "warnings": "The optimiser's points go through the program's interface for dynamics, which can warn of a trajectory's energy whenever the search jumps to an unrelated structure. A real change of electronic state at a given structure shows against its single point, and is then listed as a doubt."}, "known_errors": ["This sort of step hasn't been checked against measurements. Where 17 of our saddles' energies from the gas were set against experiments, mostly for small molecules on silicon and metals, r²SCAN+rVV10 was off by 0.38 eV on average (70% of their mean size), and too low in 16. On the same structures the error was 0.30 eV (55%) in rev-vdW-DF2, 0.28 eV (51%) in RPBE.", "In 94 random steps of this kind, a second search with two to four times the tries found a path more than 0.1 eV lower, or one with no barrier, in 6, where barriers averaged 1.0 eV. Six slower ones hadn't ended, and neither search can find a mechanism that wasn't among its routes.", "On our structures, mostly of non-metals, VASP's single points repeated 133 of r²SCAN+rVV10's barriers to 0.008 eV on average (1% of their mean size), and 159 reaction energies to 0.012 eV (1%). A finer k-mesh moved such values by under 0.01 eV on average (under 1%), and by 0.17 eV at most.", "Energies are electronic ones, extrapolated to no smearing, with no zero-point, thermal or entropy terms and no spin–orbit coupling. They hold for this slab and coverage, and the slab's size wasn't varied for this case."], "doubts": ["Some of these results are doubtful; see the notes after them."], "reacting_bonds": {"site_and_mechanism": "the molecule's Si atom gives one of its own H atoms to the leaving group, and takes the surface's", "bonds_to_form": ["Si305–Si27", "Si305–H303", "H307–H306"], "bonds_to_break": ["Si305–H306", "Si305–H307", "Si27–H303"]}, "outcome": "One saddle was found on the path.", "values": [{"quantity": "barrier", "definition": "The energy of the saddle less that of the path's start.", "eV": {"r²SCAN+rVV10": 2.33, "CCSD(T) on a cluster": 2.54, "HSE06-D3(BJ)": 2.36, "rev-vdW-DF2": 2.21, "RPBE": 2.24, "ωB97M-V": 2.48}, "agreement": "The slab's 4 methods with dispersion span 0.27 eV, or 12% of r²SCAN+rVV10's value.", "zero_point_term_to_add_eV": {"r²SCAN+rVV10": -0.12}}, {"quantity": "saddle's energy from the gas", "definition": "The energy of the saddle less that of the reactants apart. It's negative where the saddle lies below the gas's level.", "eV": {"r²SCAN+rVV10": 2.15, "CCSD(T) on a cluster": 2.3, "HSE06-D3(BJ)": 2.09, "rev-vdW-DF2": 2.02, "RPBE": 2.38, "ωB97M-V": 2.24}, "agreement": "The slab's 4 methods with dispersion agree on the sign, and span 0.22 eV, or 10% of r²SCAN+rVV10's value. RPBE, without dispersion, has the same sign as r²SCAN+rVV10.", "zero_point_term_to_add_eV": {"r²SCAN+rVV10": -0.09}}, {"quantity": "reverse barrier", "definition": "The energy of the saddle less that of the path's end.", "eV": {"r²SCAN+rVV10": 2.19, "CCSD(T) on a cluster": 2.35, "HSE06-D3(BJ)": 2.29, "rev-vdW-DF2": 2.1, "RPBE": 2.06, "ωB97M-V": 2.25}, "agreement": "The slab's 4 methods with dispersion span 0.19 eV, or 9% of r²SCAN+rVV10's value.", "zero_point_term_to_add_eV": {"r²SCAN+rVV10": -0.03}}, {"quantity": "largest rise", "definition": "Each method's own largest rise from one state to a later one, between the reactants and the products, among the states that it calculated. In r²SCAN+rVV10 it's from the path's start to the saddle.", "eV": {"r²SCAN+rVV10": 2.33, "CCSD(T) on a cluster": 2.54, "HSE06-D3(BJ)": 2.36, "rev-vdW-DF2": 2.21, "RPBE": 2.38, "ωB97M-V": 2.48}, "agreement": "The slab's 4 methods with dispersion span 0.27 eV, or 12% of r²SCAN+rVV10's value.", "zero_point_term_to_add_eV": {"r²SCAN+rVV10": -0.12}}, {"quantity": "adsorption energy", "definition": "The energy of the path's start less that of the reactants apart. It's negative where the gas binds, before it reacts. Only places near the reacting sites were searched.", "eV": {"r²SCAN+rVV10": -0.18, "CCSD(T) on a cluster": -0.23, "HSE06-D3(BJ)": -0.27, "rev-vdW-DF2": -0.19, "RPBE": 0.15, "ωB97M-V": -0.24}, "agreement": "The slab's 4 methods with dispersion agree on the sign, and span 0.09 eV, or 50% of r²SCAN+rVV10's value. RPBE, without dispersion, has the opposite sign to r²SCAN+rVV10.", "zero_point_term_to_add_eV": {"r²SCAN+rVV10": 0.03}}, {"quantity": "reaction energy", "definition": "The energy of the products apart less that of the reactants apart. It's negative where the step releases energy. The surface after was relaxed from this path's end, and may not be in its lowest form.", "eV": {"r²SCAN+rVV10": -0.01, "CCSD(T) on a cluster": -0.01, "HSE06-D3(BJ)": -0.15, "rev-vdW-DF2": -0.04, "RPBE": 0.32, "ωB97M-V": 0.03}, "agreement": "The slab's 4 methods with dispersion lie on both sides of zero, and span 0.18 eV.", "zero_point_term_to_add_eV": {"r²SCAN+rVV10": -0.09}}, {"quantity": "reaction energy before anything leaves", "definition": "The energy of the path's end less that of the reactants apart.", "eV": {"r²SCAN+rVV10": -0.04, "CCSD(T) on a cluster": -0.05, "HSE06-D3(BJ)": -0.2, "rev-vdW-DF2": -0.08, "RPBE": 0.33, "ωB97M-V": -0.01}, "agreement": "The slab's 4 methods with dispersion agree on the sign, and span 0.19 eV. RPBE, without dispersion, has the opposite sign to r²SCAN+rVV10.", "zero_point_term_to_add_eV": {"r²SCAN+rVV10": -0.06}}, {"quantity": "desorption energy of what leaves", "definition": "The energy of the products apart less that of the path's end. It includes the surface's relaxation afterwards, and no barrier to it was searched for.", "eV": {"r²SCAN+rVV10": 0.03, "CCSD(T) on a cluster": 0.04, "HSE06-D3(BJ)": 0.05, "rev-vdW-DF2": 0.04, "RPBE": -0.01, "ωB97M-V": 0.04}, "agreement": "The slab's 4 methods with dispersion agree on the sign, and span 0.02 eV.", "zero_point_term_to_add_eV": {"r²SCAN+rVV10": -0.03}}], "rate_constants": {"about": "log₁₀ of rates in s⁻¹ over one saddle at one site, by harmonic transition-state theory. Each takes its method's energies, and r²SCAN+rVV10's quantum vibrations of the atoms that the zero-point terms cover, with those under 50 cm⁻¹ raised to that. The spread is that of the methods with dispersion. It isn't the whole error, since tunnelling, other paths, anharmonic motion and the other atoms' entropy are left out. None is given where a barrier is too low for the theory, or from a molecule that the method binds by under 3kT. They haven't been checked against measurements, and aren't rates of growth or etching.", "tables": [{"of": "From the gas over the saddle. It's for a free site and an ideal gas at 1 Torr, and holds while adsorbed molecules mostly desorb again. None is given where they would mostly fill the site.", "rates": [{"celsius": 400, "log10_per_second": {"r²SCAN+rVV10": -10.6, "CCSD(T) on a cluster": -11.8, "HSE06-D3(BJ)": -10.2, "rev-vdW-DF2": -9.7, "RPBE": -12.4, "ωB97M-V": -11.3}, "spread_in_decades": 2.1}, {"celsius": 600, "log10_per_second": {"r²SCAN+rVV10": -6.8, "CCSD(T) on a cluster": -7.7, "HSE06-D3(BJ)": -6.5, "rev-vdW-DF2": -6.1, "RPBE": -8.2, "ωB97M-V": -7.3}, "spread_in_decades": 1.6}, {"celsius": 800, "log10_per_second": {"r²SCAN+rVV10": -4.4, "CCSD(T) on a cluster": -5.1, "HSE06-D3(BJ)": -4.1, "rev-vdW-DF2": -3.8, "RPBE": -5.5, "ωB97M-V": -4.8}, "spread_in_decades": 1.3}, {"celsius": 1000, "log10_per_second": {"r²SCAN+rVV10": -2.7, "CCSD(T) on a cluster": -3.3, "HSE06-D3(BJ)": -2.5, "rev-vdW-DF2": -2.2, "RPBE": -3.6, "ωB97M-V": -3.0}, "spread_in_decades": 1.1}]}, {"of": "From the path's start over the saddle. The molecule can desorb instead, so this doesn't rank gases by how readily they react.", "rates": [{"celsius": 400, "log10_per_second": {"r²SCAN+rVV10": null, "CCSD(T) on a cluster": -4.9, "HSE06-D3(BJ)": -3.6, "rev-vdW-DF2": null, "RPBE": null, "ωB97M-V": -4.4}}, {"celsius": 600, "log10_per_second": {"r²SCAN+rVV10": null, "CCSD(T) on a cluster": null, "HSE06-D3(BJ)": 0.4, "rev-vdW-DF2": null, "RPBE": null, "ωB97M-V": null}}]}]}, "states": {"about": "All of these are r²SCAN+rVV10's, unless a key names another method. An atom's number is its place in the cell, and a bonded neighbour is any atom within about 1.3 times the sum of the covalent radii, which at a saddle can be a mere contact. Energies count from the surface before the step, with any arriving gas far away. An imaginary wavenumber is from DFT's curvature along a direction that the optimiser's model gave, so its size is a lower limit. Stiff vibrations are the harmonic ones above 1300 cm⁻¹, of the atoms around the reacting bonds alone. Bader's charges are left out where their basins were doubtful, and on a slab with covalent bonds between like atoms, where their signs can mislead. Löwdin's are on another scale, and are too positive by the electrons that their orbitals miss, as their mean shows. A slab's gap and edges are those of the whole thin slab at its k-points, surface states and underside included, so they aren't the material's own. Those points omit Γ, so they can overstate even the slab's gap, and serve only to compare states. Where a molecule has no bound empty level, its LUMO is a state of its box. The dipole is the whole cell's, and is positive where its positive end is on top.", "in_order": [{"state": "the surface before the step", "is": "a minimum", "lengths_Å": {"Si27–H303": 1.5}, "stiff_vibrations_per_cm": [2137, 2161], "bonded_neighbours_Å": {"Si27": "H303 1.50, Si59 2.34, Si3 2.36, Si58 2.36", "H303": "Si27 1.50"}, "loewdin_charges_e": {"Si27": 0.14, "H303": -0.05, "mean of all atoms": 0.04}, "gap_eV": {"r²SCAN+rVV10": 1.98, "HSE06-D3(BJ)": 2.43}, "band_edges_from_the_vacuum_eV": {"r²SCAN+rVV10": {"highest_filled": -5.4, "lowest_empty": -3.42}, "HSE06-D3(BJ)": {"highest_filled": -5.65, "lowest_empty": -3.22}}, "dipole_e_Å": 0.44}, {"state": "the arriving gas", "is": "a molecule of SiH₄", "lengths_Å": {"H307–H306": 2.42, "Si305–H306": 1.48, "Si305–H307": 1.48}, "stiff_vibrations_per_cm": [2237, 2242, 2243, 2244], "bonded_neighbours_Å": {"Si305": "H308 1.48, H307 1.48, H306 1.48, H309 1.48", "H306": "Si305 1.48", "H307": "Si305 1.48"}, "loewdin_charges_e": {"Si305": 0.56, "H306": -0.08, "H307": -0.08, "mean of all atoms": 0.05}, "homo_lumo_gap_eV": {"r²SCAN+rVV10": 8.81, "HSE06-D3(BJ)": 9.0}}, {"state": "the path's start", "is": "a minimum", "energy_eV": -0.18, "lengths_Å": {"Si305–Si27": 4.15, "Si305–H303": 3.04, "H307–H306": 2.42, "Si305–H306": 1.48, "Si305–H307": 1.48, "Si27–H303": 1.5}, "stiff_vibrations_per_cm": [2133, 2162, 2223, 2233, 2238, 2246], "bonded_neighbours_Å": {"Si27": "H303 1.50, Si59 2.34, Si3 2.36, Si58 2.36", "H303": "Si27 1.50", "Si305": "H308 1.48, H309 1.48, H306 1.48, H307 1.48", "H306": "Si305 1.48", "H307": "Si305 1.48"}, "loewdin_charges_e": {"Si27": 0.14, "H303": -0.07, "Si305": 0.55, "H306": -0.07, "H307": -0.1, "mean of all atoms": 0.04}, "gap_eV": {"r²SCAN+rVV10": 1.98, "HSE06-D3(BJ)": 2.43}, "dipole_e_Å": 0.46}, {"state": "the saddle", "is": "a saddle", "energy_eV": 2.15, "lengths_Å": {"Si305–Si27": 3.74, "Si305–H303": 2.79, "H307–H306": 1.14, "Si305–H306": 1.64, "Si305–H307": 1.52, "Si27–H303": 1.5}, "angles_deg": {"H306–Si305–Si27": 173, "H307–Si305–Si27": 145, "H303–Si27–Si305": 41, "H306–Si305–H303": 152, "H307–Si305–H303": 165, "Si27–H303–Si305": 118, "Si305–H306–H307": 63, "Si305–H307–H306": 75}, "imaginary_wavenumber_per_cm": 1059, "stiff_vibrations_per_cm": [1679, 2113, 2125, 2165, 2209, 2233], "bonded_neighbours_Å": {"Si27": "H303 1.50, Si59 2.35, Si3 2.36, Si58 2.36", "H303": "Si27 1.50", "Si305": "H308 1.48, H309 1.48, H307 1.52, H306 1.64", "H306": "Si305 1.64", "H307": "Si305 1.52"}, "loewdin_charges_e": {"Si27": 0.14, "H303": -0.07, "Si305": 0.14, "H306": 0.11, "H307": 0.08, "mean of all atoms": 0.04}, "gap_eV": {"r²SCAN+rVV10": 1.97, "HSE06-D3(BJ)": 2.43}, "dipole_e_Å": 0.52}, {"state": "the path's end", "is": "a minimum", "energy_eV": -0.04, "lengths_Å": {"Si305–Si27": 2.35, "Si305–H303": 1.48, "H307–H306": 0.74, "Si305–H306": 4.24, "Si305–H307": 4.31, "Si27–H303": 3.21}, "stiff_vibrations_per_cm": [2162, 2199, 2206, 2218, 4411], "bonded_neighbours_Å": {"Si27": "Si305 2.35, Si59 2.35, Si3 2.35, Si58 2.37", "H303": "Si305 1.48", "Si305": "H303 1.48, H308 1.48, H309 1.49, Si27 2.35", "H306": "H307 0.74", "H307": "H306 0.74"}, "loewdin_charges_e": {"Si27": -0.02, "H303": -0.07, "Si305": 0.4, "H306": 0.04, "H307": 0.03, "mean of all atoms": 0.04}, "gap_eV": {"r²SCAN+rVV10": 1.97, "HSE06-D3(BJ)": 2.43}, "dipole_e_Å": 0.42}, {"state": "the surface after the step", "is": "a minimum", "lengths_Å": {"Si305–Si27": 2.35, "Si305–H303": 1.48, "Si27–H303": 3.21}, "stiff_vibrations_per_cm": [2163, 2199, 2207, 2217], "bonded_neighbours_Å": {"Si27": "Si305 2.35, Si59 2.35, Si3 2.35, Si58 2.37", "H303": "Si305 1.48", "Si305": "H303 1.48, H308 1.49, H309 1.49, Si27 2.35"}, "loewdin_charges_e": {"Si27": -0.02, "H303": -0.07, "Si305": 0.4, "mean of all atoms": 0.04}, "gap_eV": {"r²SCAN+rVV10": 1.97, "HSE06-D3(BJ)": 2.43}, "band_edges_from_the_vacuum_eV": {"r²SCAN+rVV10": {"highest_filled": -5.4, "lowest_empty": -3.43}, "HSE06-D3(BJ)": {"highest_filled": -5.66, "lowest_empty": -3.23}}, "dipole_e_Å": 0.42}, {"state": "the leaving gas", "is": "a molecule of H₂", "lengths_Å": {"H307–H306": 0.74}, "stiff_vibrations_per_cm": [4431], "bonded_neighbours_Å": {"H306": "H307 0.74", "H307": "H306 0.74"}, "loewdin_charges_e": {"H306": 0.04, "H307": 0.04, "mean of all atoms": 0.04}, "homo_lumo_gap_eV": {"r²SCAN+rVV10": 10.91, "HSE06-D3(BJ)": 11.49}}]}, "structures": {"about": "Positions in Å of the reacting groups and the atoms that hold them, with the vacuum along +z. The slab is periodic in its plane, so two bonded atoms may be printed a cell apart. The minima and saddles are r²SCAN+rVV10's.", "the path's start": "Si3 8.40 15.39 15.00; Si27 7.75 13.48 13.77; Si58 5.76 13.48 12.49; Si59 9.61 13.38 12.34; H303 7.76 12.26 14.63; Si305 9.25 11.72 17.22; H306 9.97 11.37 18.46; H307 9.60 13.11 16.83; H308 9.64 10.80 16.13; H309 7.79 11.64 17.45", "the saddle": "Si3 8.40 15.37 15.01; Si27 7.75 13.48 13.76; Si58 5.76 13.49 12.49; Si59 9.61 13.38 12.34; H303 7.72 12.24 14.60; Si305 9.27 12.20 16.92; H306 9.79 11.49 18.31; H307 10.28 12.48 18.03; H308 9.65 10.89 16.33; H309 7.94 12.11 17.58", "the path's end": "Si3 8.40 15.47 14.97; Si27 7.74 13.53 13.82; Si58 5.77 13.49 12.51; Si59 9.59 13.37 12.38; H303 6.42 11.16 15.54; Si305 7.60 12.05 15.64; H306 11.28 12.12 17.76; H307 11.42 12.80 17.50; H308 8.84 11.25 15.82; H309 7.42 12.89 16.86"}, "notes_on_the_results": {"doubts": ["Another proposed path, which might be lower, came to nothing in DFT. It reacted in another way first."]}, "run_times": ["relaxations with the learned potential PET-MAD and D3(BJ) (304 atoms): 45 s on 8 vCPUs (AMD EPYC).", "search for the step's paths with the learned potential PET-MAD and D3(BJ) (309 atoms): 6,443 s on 16 vCPUs (Intel Xeon).", "r²SCAN+rVV10 relaxation in our DFT code, with the learned potential PET-MAD choosing the steps, 4 runs (304 to 309 atoms): 172 to 301 s each on 16 vCPUs (AMD EPYC).", "a run of our DFT code that needed more memory, 10 runs (304 to 309 atoms): 141 to 978 s each on 16 vCPUs (AMD EPYC).", "r²SCAN+rVV10 single point in our DFT code, with a search for lower electronic states, 7 runs (304 to 309 atoms): 208 to 526 s each on 32 vCPUs (AMD EPYC, Intel Xeon).", "r²SCAN+rVV10 relaxation of a molecule in our DFT code, with the learned potential PET-MAD choosing the steps, 2 runs (2 to 5 atoms): 16 to 19 s each on 8 vCPUs (AMD EPYC, Intel Xeon).", "r²SCAN+rVV10 single point of a molecule in our DFT code, with a search for lower electronic states, 2 runs (2 to 5 atoms): 17 to 20 s each on 8 vCPUs (AMD EPYC).", "r²SCAN+rVV10 search for saddles and their ends in our DFT code, with the learned potential PET-MAD choosing the steps (309 atoms): 24,780 s on 16 vCPUs (AMD EPYC).", "rev-vdW-DF2 single point of a molecule in our DFT code, with a search for lower electronic states, 2 runs (2 to 5 atoms): 10 to 14 s each on 8 vCPUs (AMD EPYC, Intel Xeon).", "RPBE single point of a molecule in our DFT code, with a search for lower electronic states, 2 runs (2 to 5 atoms): 6 to 7 s each on 8 vCPUs (AMD EPYC, Intel Xeon).", "HSE06-D3(BJ) single point of a molecule in our DFT code, with a search for lower electronic states, 2 runs (2 to 5 atoms): 11 to 15 s each on 8 vCPUs (AMD EPYC).", "ωB97M-V single point of a molecule in our DFT code, with a search for lower electronic states, 2 runs (2 to 5 atoms): 37 to 46 s each on 8 vCPUs (AMD EPYC, Intel Xeon).", "rev-vdW-DF2 single point in our DFT code, with a search for lower electronic states (304 atoms): 209 s on 32 vCPUs (Intel Xeon).", "RPBE single point in our DFT code, with a search for lower electronic states (304 atoms): 386 s on 16 vCPUs (AMD EPYC).", "HSE06-D3(BJ) single point in our DFT code, with a search for lower electronic states (304 atoms): 48 s on one H100.", "ωB97M-V single point in our DFT code, with a search for lower electronic states (304 atoms): 264 s on one H200.", "rev-vdW-DF2 single points on 4 structures in our DFT code, with a search for lower electronic states (309 atoms): 900 s on 32 vCPUs (AMD EPYC).", "RPBE single points on 4 structures in our DFT code, with a search for lower electronic states (309 atoms): 594 s on 32 vCPUs (AMD EPYC).", "HSE06-D3(BJ) single points on 4 structures in our DFT code, with a search for lower electronic states (309 atoms): 190 s on one H200.", "ωB97M-V single points on 4 structures in our DFT code, with a search for lower electronic states (309 atoms): 1,149 s on one H200.", "r²SCAN+rVV10 force constants by finite differences in our DFT code, 5 runs (304 to 309 atoms): 2,594 to 3,644 s each on 16 vCPUs (AMD EPYC, Intel Xeon).", "r²SCAN+rVV10 force constants by finite differences in our DFT code, 2 runs (2 to 5 atoms): 36 to 48 s each on 8 vCPUs (AMD EPYC, Intel Xeon).", "single points of a molecule or a capped cluster in HSE06-D3(BJ), ωB97M-V, r²SCAN+rVV10, in a triple-zeta basis, in our DFT code, 7 runs (2 to 19 atoms): 3 to 27 s each on 8 vCPUs (AMD EPYC, Intel Xeon).", "CCSD(T) of a molecule or a capped cluster in a triple-zeta basis, with MP2 in a quadruple-zeta one, in our DFT code, 7 runs (2 to 19 atoms): 4 to 179 s each on 8 vCPUs (AMD EPYC, Intel Xeon)."]}